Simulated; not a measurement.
{"formula": "SrRhIrGa2", "space_group": "I-4m2", "property": "surface energy and work function", "of": {"face": "(0 0 1)", "terminations": ["Ga, with RhIr at 1.15 Å beneath it as cut", "Sr, with Ga at 1.38 Å beneath it as cut"]}, "method": {"name": "r²SCAN on a slab", "program": "dft", "known_error": "In our r²SCAN tests, work functions were 0.2 eV too low on average and up to 0.7 (37 faces of 16 crystals), and five elements' mean surface energies within 21% of measurement; compounds' are untested."}, "notes": ["The surface stress is rough: in our test on one face of a metal, it went from 0.8 to 1.9 N/m with the mesh and the thickness.", "The cut breaks 21.1 Sr–Ga (3.37 Å), 10.5 Sr–Ir (3.34 Å), 10.5 Sr–Rh (3.34 Å) and 5.3 Ga–Ga (2.76 Å) bonds per nm², for the two new faces together.", "The slab's two sides differ, so its energy and stress are their means, and any pair of numbers is in the order of the terminations.", "The slab is bare and stoichiometric. A learned potential (PET-OMat) chose its cut and starting positions, from which r²SCAN relaxed it, with its middle held. A reconstruction may have been missed, and no other thickness was tried.", "The values leave out spin–orbit coupling."], "structure": {"cell": {"a": 4.354, "c": 10.125}, "sites": [["Sr", "2a", 0, 0, 0], ["Rh", "2c", 0, 0.5, 0.25], ["Ir", "2d", 0, 0.5, 0.75], ["Ga", "4e", 0, 0, 0.3636]], "relaxed_in": "r²SCAN", "starting_structure": "a calculated one from the Alexandria database", "slab": {"atoms": 15, "thickness_A": 15.2, "surface_cell": {"a": 4.35, "b": 4.35, "gamma": 90.0}}}, "values": {"mean_surface_energy_J_per_m2": 1.11, "work_function_eV": [4.43, 2.29], "mean_tensile_surface_stress_averaged_over_directions_N_per_m": 0.5, "outer_atoms_move_out_from_slab_middle_A": [{"Ga": -0.09}, {"Sr": -0.22}]}, "ground_state": {"method": "r²SCAN", "program": "dft", "energy_above_hull_meV_per_atom": 13, "magnetic_order": "none"}, "notes_on_the_results": {"notes": ["Another cut of this face gives 1.09 J/m²."]}, "run_times": {"this_property": ["The learned potential PET-OMat, first guess at the structure, which DFT may not use (5 atoms): 9 s on 4 vCPUs (Intel Xeon).", "The learned potential PET-OMat, screening and relaxations of candidate slabs, 3 runs (at most 112 atoms): from 30 s (1 face) to 3.2 min (12 faces) on 16 vCPUs (AMD EPYC), summing to 4.4 min.", "r²SCAN relaxation in a fixed cell, 4 runs (cell with vacuum): from 38 s (15 atoms, 81 k-points, 5 steps) to 2.6 min (30 atoms, 45 k-points, 6 steps) on 16 vCPUs (Intel Xeon), summing to 5.7 min.", "r²SCAN single point, 5 runs: from 24 s (15 atoms, 169 k-points, cell with vacuum) to 3.9 min (30 atoms, 91 k-points, cell with vacuum) on 16 vCPUs, summing to 7.6 min.", "r²SCAN single point, 3 runs (5 atoms): from 25 s (13×13×13 k-mesh) to 2.3 min (2,275 k-points) on 4 vCPUs (Intel Xeon), summing to 4.1 min.", "Together these used 5.0 vCPU-hours.", "These runs were for 4 cuts of its faces together."]}}